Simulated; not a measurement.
{"formula": "Hf4Rh5In", "space_group": "P4/mmm", "property": "electric field gradients and quadrupole couplings", "method": {"name": "r²SCAN", "program": "dft", "known_error": "In our tests on 74 crystals, 83 quadrupole couplings of various elements lay typically 10% from the measured ones, and within 25% four times in five, though small ones can be far off."}, "notes": ["The gradients are for atoms at rest. Vzz is the tensor's principal value of largest size. A coupling is the size of eQVzz/h, for the isotope's tabulated quadrupole moment Q (Stone, IAEA, INDC(NDS)-0833, 2021). A site's number counts its element's sites in the structure's order.", "Spin–orbit coupling is left out, which can move the gradients at and beside Hf and In. In our tests it moved some heavy elements' by next to nothing, and Bi's in Bi₂Se₃ by over half."], "structure": {"cell": {"a": 3.319, "c": 15.534}, "sites": [["Hf", "2g", 0, 0, 0.1003], ["Hf", "2g", 0, 0, 0.3034], ["Rh", "1c", 0.5, 0.5, 0], ["Rh", "2h", 0.5, 0.5, 0.2006], ["Rh", "2h", 0.5, 0.5, 0.3965], ["In", "1b", 0, 0, 0.5]], "relaxed_in": "r²SCAN", "starting_structure": "a calculated one from the Alexandria database"}, "values": {"sites": {"Hf1": {"Vzz_1e21_V_per_m2": 5.91, "asymmetry": 0.0, "isotope": "177Hf", "quadrupole_coupling_size_MHz": 482, "highest_NQR_line_MHz": 103}, "Hf2": {"Vzz_1e21_V_per_m2": 6.24, "asymmetry": 0.0, "isotope": "177Hf", "quadrupole_coupling_size_MHz": 508, "highest_NQR_line_MHz": 109}, "Rh1": {"Vzz_1e21_V_per_m2": -1.29, "asymmetry": 0.0}, "Rh2": {"Vzz_1e21_V_per_m2": -2.0, "asymmetry": 0.0}, "Rh3": {"Vzz_1e21_V_per_m2": -2.34, "asymmetry": 0.0}, "In": {"Vzz_1e21_V_per_m2": -4.55, "asymmetry": 0.0, "Vzz_axis": "along c (towards a neighbouring Hf)", "isotope": "115In", "quadrupole_coupling_size_MHz": 85.0, "highest_NQR_line_MHz": 14.2}}}, "ground_state": {"method": "r²SCAN", "program": "dft", "energy_above_hull_meV_per_atom": 65, "magnetic_order": "none"}, "notes_on_the_results": {"notes": ["By Löwdin's projections, In's p orbital along the axis of Vzz holds 0.82 electrons, and the two across it 0.72 each on average. These counts move charge from anions to cations, so they compare only between sites with like neighbours, and to about 0.03 electron. In our tests an imbalance of under 0.2 electron followed the gradient poorly.", "At Hf1, Hf2, Rh1, Rh2 and Rh3, a coarser mesh of k-points may change the gradient by up to a quarter, or by 0.04 × 10²¹ V/m² where it is small."]}, "run_times": {"this_property": ["r²SCAN single point with electric field gradients, 2 runs (10 atoms): 11 s (1,176 k-points) and 43 s (2,352 k-points) on 16 vCPUs.", "r²SCAN single point (10 atoms, 512 k-points): 47 s on 4 vCPUs (Intel Xeon).", "Together these used 18 vCPU-minutes."]}}